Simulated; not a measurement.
{"formula": "TiCoSb", "space_group": "F-43m", "property": "sound speeds, the Debye temperature, and rough estimates of the thermal conductivity", "method": {"name": "Christoffel's equation for sound, starting from the crystal as relaxed in r²SCAN+D4", "program": "dft", "run_in": "r²SCAN+D4", "by_quantity": ["Debye temperature, longitudinal speed of sound, transverse speed of sound: r²SCAN+D4, from the elastic constants"], "in_general": "The elastic constants, from strained cells in the ground state's own method, give the speeds and the Debye temperature. Cahill's model gives the conductivity of a glass, and Slack's formula a rough one for the crystal, with no scattering calculated and the anharmonicity guessed from Poisson's ratio. In our test on 51 measured crystals, with r²SCAN's elastic constants, Slack's was typically off by a factor of 2.6, either way. The ground state's own program gives the stresses. Our own scripts fit the elastic constants to them, and apply the published formulas."}, "values": {"longitudinal_sound_speed_of_a_polycrystal_in_km/s": 5.98, "shear_sound_speed_of_a_polycrystal_in_km/s": 3.37, "Debye_mean_of_the_sound_speeds_in_km/s": 3.74, "highest_sound_speed_in_any_direction_in_km/s": 6.22, "lowest_sound_speed_in_any_direction_in_km/s": 3.18, "acoustic_impedance_of_a_polycrystal_in_MRayl": 45.6, "Debye_temperature_from_the_elastic_constants_in_K": 437, "least_lattice_thermal_conductivity_at_300_K_by_Cahill's_model_in_W/(m_K)": 0.95, "lattice_thermal_conductivity_at_300_K_by_Slack's_formula_in_W/(m_K)": 32.5}, "structure": {"cell": {"a": 5.838}, "sites": [["Ti", "4a", 0, 0, 0], ["Co", "4c", 0.25, 0.25, 0.25], ["Sb", "4b", 0.5, 0.5, 0.5]], "relaxed_in": "r²SCAN+D4", "starting_structure": "a calculated one from the Materials Project"}, "notes_on_the_results": {"notes": ["Sound, from the elastic constants by the DFT code's r²SCAN+D4: in a polycrystal 5.98 km/s lengthwise and 3.37 in shear, from a bulk modulus of 158 GPa, a shear modulus of 86.6 GPa and a density of 7.63 g/cm³. Its acoustic impedance is 45.6 MRayl.", "The three waves' speeds in km/s are 6.22, 3.18 and 3.18 along a. Over all directions they range from 3.18 to 6.22.", "Debye temperature: 437 K, from a mean speed of 3.74 km/s, which is over the single crystal's directions and weights the slowest waves most.", "Cahill's model gives 0.95 W/(m K) at 300 K for the conductivity that its lattice would have as a glass, which is roughly the least that it could have.", "Slack's formula gives 33 W/(m K) at 300 K, for 3 atoms in the primitive cell and a Grüneisen parameter of 1.59, which is only guessed from Poisson's ratio, 0.27. No scattering of phonons was calculated.", "A scan of these strained cells with the program dftd4 found no sharp step in D4."]}, "run_times": {"this_calculation": ["r²SCAN+D4 relaxation in a fixed cell for the elastic constants, 3 runs (3 atoms, 7×7×7 k-mesh): from 4 s (1 step) to 8 s (3 steps) on 4 vCPUs (AMD EPYC), summing to 20 s.", "dftd4, D4 dispersion coefficients under strain (3 atoms): 1 s on 4 vCPUs (AMD EPYC).", "Together these used 84 vCPU-seconds."]}}